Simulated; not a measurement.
{"material": "Er₅Ga₃ on 4H-SiC(0001)", "family": "contacts to silicon carbide", "design": {"semiconductor": "4H-SiC", "face": "(0001)", "contact": "Er5Ga3"}, "name": "Er₅Ga₃ on 4H-SiC(0001)", "semiconductor": "4H-SiC", "semiconductor_face": "(0001)", "contact": "Er5Ga3", "contact_structure": "relaxed from COD 1525047", "contact_space_group": "P6_3/mcm", "spin": "none, so any magnetic order is left out", "terminating_element": null, "segregated_element": null, "method": "Periodic cells of alternating semiconductor and contact, each with two interfaces and its own orientation of the contact, which takes the strain. The learned potential PET-MAD chose each cell's endings and arrangement. Our DFT code then relaxed all but the semiconductor's middle in r²SCAN (PAW, 480 eV). A barrier joins r²SCAN's Fermi level to the bulk's HSE06 band edges through the electrostatic potential in that middle, with spin–orbit coupling in the valence edge. It is the named face's, and the interface energy is the mean of that face's and the opposite one's. The interface energy is against the bulk semiconductor and the strained contact, whose strain energy is the learned potential's, at the chemical potentials given, which are in the middle of any range that is left free, and against the pure element for any added atoms. That with no reservoir has each cell at the potentials that favour it least, of those that the two crystals allow. A relaxation has settled once its forces are under 0.12 eV/Å and the next step promises under 0.03 eV, or once they are under 0.35 eV/Å and two steps have gained under 0.03 eV.", "check_against_measurements": {"summary": "This method failed its comparison with measurements on such contacts. Against 8 published barriers of cleanly laid or reacted contacts on bare 6H-SiC, it was 0.39 eV off (root mean square), and 0.18 eV too high on average. Seven more, on oxygen-covered 3C-SiC, were 0.71 eV too low. Over all 15, the difference between two contacts was 0.51 eV off, which is worse than the 0.41 eV of predicting none, and had the right sign in only 12 of 23 pairs that differ by 0.2 eV or more. Most compounds, and interface energies, are unchecked. The calculated gaps are 0.11 to 0.14 eV under the measured ones in Hara's thesis (Kyoto University). So these values are this method's, and aren't known to be a real contact's.", "properties": {}}, "known_limit": "Where our DFT code holds a lanthanide's 4f shell in the core, it uses pslibrary's PAW files with an added f projector. That projector was set by agreement with VASP, so a repeat in VASP isn't wholly independent.", "notes": ["with one cell, the barrier is that of the arrangement found, and another search could give a different one", "on this polar face the barrier is rough, as the potential's slope in the semiconductor's middle is followed in a straight line to the face", "the 4f electrons of Er are held in the core, as for a trivalent atom", "every interface is clean and at 0 K; the search lets the outer 3 to 4 Å of each crystal mix, which for a reactive metal can take up most or all of the contact, as that may be only 11 Å thick", "the search is short and can miss the lowest arrangement, and the barriers have no image lowering or band bending", "the k-mesh is shifted to leave out the zone's centre, so states at a band's very edge aren't sampled; a negative barrier means that the Fermi level lies in the band, and its size is rough", "VASP supplied the band edges' small steps from the k-mesh to the true extrema, and the spin–orbit shift", "the learned potential was given Y in place of Er", "the search could add or remove outer atoms, so the element that meets the contact needn't be the one that usually ends this face"], "caution": "Some of these results are doubtful; see the notes after them.", "electron_barrier_eV": 0.94, "hole_barrier_eV": 2.19, "hse06_band_gap_eV": 3.14, "interface_energy_J_per_m2": 1.26, "interface_energy_with_no_reservoir_J_per_m2": 1.32, "values_are": "means over the cells", "cells_without_a_result": 0, "barrier_standard_error_eV": 0.27, "barrier_standard_error_is": "from the 0.27 eV by which such a contact's cells usually scatter", "chemical_potentials_against_the_elements_eV": {"Si": -0.36, "C": -0.36, "Er": -0.46, "Ga": -0.77}, "cells": [{"contact_face": "(0001)", "contact_strains_percent": [-4.1, -4.1], "area_angstrom2": 57.4, "formula": "C63Er21Ga12Si63", "electron_barrier_eV": 0.94, "hole_barrier_eV": 2.19, "interface_energy_J_per_m2": 1.26, "rough_electron_barrier_at_the_opposite_face_eV": 1.52, "k_mesh": [4, 4, 1], "largest_force_eV_per_angstrom": 0.056, "relaxation_settled": true, "thickest_mixed_layer_angstrom": 0.0, "contact_atoms": 33, "contact_atoms_over_3.6_angstrom_from_the_semiconductors": 21, "structure_from_the_learned_potential": {"lattice_angstrom": [[-1.538, 7.991, 0.0], [-6.152, -5.327, 0.0], [-1.731, 0.851, 37.107]], "species": ["Er", "Ga", "Ga", "Ga", "Er", "Er", "Er", "Er", "Er", "C", "C", "C", "C", "C", "C", "C", "Si", "Si", "Si", "Si", "Si", "Si", "Si", "C", "C", "C", "C", "C", "C", "C", "Si", "Si", "Si", "Si", "Si", "Si", "Si", "C", "C", "C", "C", "C", "C", "C", "Si", "Si", "Si", "Si", "Si", "Si", "Si", "C", "C", "C", "C", "C", "C", "C", "Si", "Si", "Si", "Si", "Si", "Si", "Si", "C", "C", "C", "C", "C", "C", "C", "Si", "Si", "Si", "Si", "Si", "Si", "Si", "C", "C", "C", "C", "C", "C", "C", "Si", "Si", "Si", "Si", "Si", "Si", "Si", "C", "C", "C", "C", "C", "C", "C", "Si", "Si", "Si", "Si", "Si", "Si", "Si", "C", "C", "C", "C", "C", "C", "C", "Si", "Si", "Si", "Si", "Si", "Si", "Si", "C", "C", "C", "C", "C", "C", "C", "Si", "Si", "Si", "Si", "Si", "Si", "Si", "Ga", "Ga", "Ga", "Er", "Er", "Er", "Er", "Er", "Er", "Ga", "Er", "Ga", "Er", "Ga", "Er", "Er", "Ga", "Er", "Ga", "Er", "Er", "Ga", "Er", "Er"], "cartesian_positions_angstrom": [[-6.886, -1.999, -15.148], [-3.749, 0.707, -14.25], [-1.982, 5.651, -13.866], [-4.768, -3.624, -13.855], [-1.204, 0.642, -12.589], [-3.323, 3.388, -12.484], [-6.025, 1.656, -12.363], [-3.071, -1.752, -12.102], [-6.184, -1.632, -12.034], [-1.555, 2.652, -10.531], [-7.646, 2.634, -10.437], [-4.64, 2.632, -10.425], [-3.008, -0.02, -10.425], [-3.155, 5.273, -10.42], [-4.626, -2.588, -10.381], [-6.156, 0.046, -10.366], [-3.078, 1.743, -9.832], [-6.125, -3.58, -9.82], [-1.482, -0.922, -9.784], [-1.599, 4.475, -9.789], [-4.678, 4.403, -9.763], [-4.591, -0.817, -9.718], [-6.153, 1.785, -9.668], [-3.07, 1.775, -7.911], [-6.161, -3.549, -7.908], [-1.545, 4.428, -7.894], [-1.528, -0.906, -7.882], [-4.629, 4.431, -7.866], [-4.604, -0.874, -7.845], [-6.151, 1.781, -7.813], [-1.539, 0.882, -7.267], [-6.154, -1.778, -7.26], [-3.082, 3.542, -7.257], [-3.069, -1.783, -7.245], [-1.542, 6.202, -7.23], [-6.164, 3.564, -7.227], [-4.596, 0.898, -7.225], [-1.537, 0.886, -5.363], [-3.077, 3.548, -5.358], [-6.153, -1.776, -5.36], [-1.539, 6.208, -5.343], [-3.072, -1.778, -5.35], [-4.608, 0.893, -5.34], [-6.158, 3.557, -5.341], [-6.156, -3.55, -4.725], [-1.54, 4.434, -4.726], [-4.612, -0.889, -4.728], [-6.152, 1.776, -4.724], [-1.538, -0.888, -4.726], [-3.071, 1.776, -4.724], [-4.613, 4.439, -4.726], [-6.152, -3.552, -2.836], [-1.538, 4.44, -2.836], [-4.614, -0.888, -2.836], [-6.152, 1.776, -2.836], [-1.538, -0.888, -2.836], [-3.076, 1.776, -2.836], [-4.614, 4.44, -2.836], [-4.614, -2.664, -2.205], [-6.152, 0.0, -2.205], [-3.076, 0.0, -2.205], [-4.614, 2.664, -2.205], [0.0, 0.0, -2.205], [-1.538, 2.664, -2.205], [-3.076, 5.327, -2.205], [-4.614, -2.664, -0.312], [-6.152, 0.0, -0.312], [-3.076, 0.0, -0.312], [-4.614, 2.664, -0.312], [0.0, 0.0, -0.312], [-1.538, 2.664, -0.312], [-3.076, 5.327, -0.312], [-6.152, -3.552, 0.312], [-1.538, 4.44, 0.312], [-4.614, -0.888, 0.312], [-6.152, 1.776, 0.312], [-1.538, -0.888, 0.312], [-3.076, 1.776, 0.312], [-4.614, 4.44, 0.312], [-6.152, -3.552, 2.199], [-1.538, 4.44, 2.199], [-4.614, -0.888, 2.199], [-6.152, 1.776, 2.199], [-1.538, -0.888, 2.199], [-3.076, 1.776, 2.199], [-4.614, 4.44, 2.199], [-1.538, 0.888, 2.83], [-3.076, 3.552, 2.83], [-6.152, -1.776, 2.83], [-1.538, 6.215, 2.83], [-3.076, -1.776, 2.83], [-4.614, 0.888, 2.83], [-6.152, 3.552, 2.83], [-1.541, 0.887, 4.731], [-3.073, 3.554, 4.732], [-6.158, -1.775, 4.728], [-1.534, 6.216, 4.733], [-3.073, -1.78, 4.728], [-4.609, 0.895, 4.727], [-6.152, 3.554, 4.734], [-6.158, -3.551, 5.344], [-1.54, 4.442, 5.358], [-4.615, -0.885, 5.324], [-6.146, 1.778, 5.348], [-1.536, -0.892, 5.344], [-3.073, 1.783, 5.354], [-4.609, 4.435, 5.352], [-4.615, -0.883, 7.199], [-6.16, -3.55, 7.243], [-1.536, -0.892, 7.244], [-6.144, 1.776, 7.249], [-4.608, 4.43, 7.261], [-3.07, 1.789, 7.263], [-1.542, 4.447, 7.272], [-4.614, -2.648, 7.817], [-3.087, -0.002, 7.826], [-6.135, -0.004, 7.861], [-7.683, 2.661, 7.858], [-3.084, 5.336, 7.894], [-4.617, 2.652, 7.893], [-1.529, 2.676, 7.894], [-4.608, -2.639, 9.68], [-3.108, 0.002, 9.696], [-6.123, -0.022, 9.755], [-7.676, 2.656, 9.765], [-3.11, 5.353, 9.849], [-1.517, 2.687, 9.853], [-4.63, 2.625, 9.855], [-6.088, -3.561, 10.352], [-1.565, -0.803, 10.353], [-4.687, 4.42, 10.375], [-3.048, 1.74, 10.397], [-1.522, 4.518, 10.437], [-4.596, -0.91, 10.465], [-6.196, 1.707, 10.453], [-4.663, -3.191, 12.422], [-2.61, 0.3, 12.439], [-6.675, 0.447, 12.749], [-1.265, 2.896, 12.755], [-3.38, 5.515, 12.697], [-4.568, 2.41, 12.907], [-4.496, -0.96, 14.296], [-0.206, 0.218, 14.348], [-1.664, 4.926, 15.692], [-5.595, 1.491, 15.619], [-2.802, 1.664, 16.262], [-2.207, -1.172, 16.217], [-5.055, 4.265, 16.228], [-6.247, -2.753, 16.105], [-7.48, 2.535, 17.788], [-4.85, -0.596, 17.788], [-4.581, -3.333, 19.368], [-1.145, 2.987, 19.084], [-2.498, 0.477, 19.258], [-3.461, 5.637, 19.107], [-4.625, 2.274, 19.98], [-6.813, 0.408, 20.034], [-4.534, -1.159, 21.466], [-0.372, 0.253, 21.365]]}, "structure_relaxed_in_r2scan": {"lattice_angstrom": [[-1.538, 7.991, 0.0], [-6.152, -5.327, 0.0], [-1.803, 0.877, 36.606]], "species": ["Er", "Ga", "Ga", "Ga", "Er", "Er", "Er", "Er", "Er", "C", "C", "C", "C", "C", "C", "C", "Si", "Si", "Si", "Si", "Si", "Si", "Si", "C", "C", "C", "C", "C", "C", "C", "Si", "Si", "Si", "Si", "Si", "Si", "Si", "C", "C", "C", "C", "C", "C", "C", "Si", "Si", "Si", "Si", "Si", "Si", "Si", "C", "C", "C", "C", "C", "C", "C", "Si", "Si", "Si", "Si", "Si", "Si", "Si", "C", "C", "C", "C", "C", "C", "C", "Si", "Si", "Si", "Si", "Si", "Si", "Si", "C", "C", "C", "C", "C", "C", "C", "Si", "Si", "Si", "Si", "Si", "Si", "Si", "C", "C", "C", "C", "C", "C", "C", "Si", "Si", "Si", "Si", "Si", "Si", "Si", "C", "C", "C", "C", "C", "C", "C", "Si", "Si", "Si", "Si", "Si", "Si", "Si", "C", "C", "C", "C", "C", "C", "C", "Si", "Si", "Si", "Si", "Si", "Si", "Si", "Ga", "Ga", "Ga", "Er", "Er", "Er", "Er", "Er", "Er", "Ga", "Er", "Ga", "Er", "Ga", "Er", "Er", "Ga", "Er", "Ga", "Er", "Er", "Ga", "Er", "Er"], "cartesian_positions_angstrom": [[-6.528, -1.659, -14.927], [-3.999, 0.427, -14.179], [-2.044, 5.725, -13.83], [-4.724, -3.639, -13.828], [-1.24, 0.696, -12.672], [-3.27, 3.416, -12.477], [-6.068, 1.664, -12.333], [-3.065, -1.735, -12.094], [-6.157, -1.664, -11.949], [-1.55, 2.657, -10.508], [-7.651, 2.642, -10.455], [-4.63, 2.639, -10.444], [-3.005, -0.011, -10.427], [-3.136, 5.28, -10.434], [-4.613, -2.597, -10.382], [-6.15, 0.047, -10.36], [-3.08, 1.748, -9.832], [-6.13, -3.59, -9.812], [-1.482, -0.906, -9.792], [-1.594, 4.479, -9.782], [-4.653, 4.406, -9.766], [-4.576, -0.816, -9.717], [-6.149, 1.8, -9.674], [-3.07, 1.777, -7.904], [-6.158, -3.548, -7.9], [-1.547, 4.432, -7.886], [-1.526, -0.901, -7.88], [-4.628, 4.432, -7.865], [-4.601, -0.872, -7.842], [-6.151, 1.784, -7.819], [-1.54, 0.886, -7.265], [-6.154, -1.775, -7.261], [-3.083, 3.543, -7.253], [-3.065, -1.78, -7.245], [-1.542, 6.207, -7.235], [-6.161, 3.566, -7.229], [-4.596, 0.901, -7.229], [-1.538, 0.887, -5.357], [-3.078, 3.55, -5.35], [-6.153, -1.776, -5.357], [-1.537, 6.209, -5.343], [-3.073, -1.775, -5.346], [-4.61, 0.894, -5.339], [-6.157, 3.557, -5.339], [-6.156, -3.55, -4.727], [-1.538, 4.436, -4.728], [-4.614, -0.888, -4.729], [-6.153, 1.777, -4.724], [-1.536, -0.888, -4.728], [-3.072, 1.777, -4.726], [-4.614, 4.441, -4.726], [-6.152, -3.552, -2.836], [-1.538, 4.44, -2.836], [-4.614, -0.888, -2.836], [-6.152, 1.776, -2.836], [-1.538, -0.888, -2.836], [-3.076, 1.776, -2.836], [-4.614, 4.44, -2.836], [-4.614, -2.664, -2.205], [-6.152, 0.0, -2.205], [-3.076, 0.0, -2.205], [-4.614, 2.664, -2.205], [0.0, 0.0, -2.205], [-1.538, 2.664, -2.205], [-3.076, 5.327, -2.205], [-4.614, -2.664, -0.312], [-6.152, 0.0, -0.312], [-3.076, 0.0, -0.312], [-4.614, 2.664, -0.312], [0.0, 0.0, -0.312], [-1.538, 2.664, -0.312], [-3.076, 5.327, -0.312], [-6.152, -3.552, 0.312], [-1.538, 4.44, 0.312], [-4.614, -0.888, 0.312], [-6.152, 1.776, 0.312], [-1.538, -0.888, 0.312], [-3.076, 1.776, 0.312], [-4.614, 4.44, 0.312], [-6.152, -3.552, 2.199], [-1.538, 4.44, 2.199], [-4.614, -0.888, 2.199], [-6.152, 1.776, 2.199], [-1.538, -0.888, 2.199], [-3.076, 1.776, 2.199], [-4.614, 4.44, 2.199], [-1.538, 0.888, 2.83], [-3.076, 3.552, 2.83], [-6.152, -1.776, 2.83], [-1.538, 6.215, 2.83], [-3.076, -1.776, 2.83], [-4.614, 0.888, 2.83], [-6.152, 3.552, 2.83], [-1.54, 0.887, 4.726], [-3.072, 3.55, 4.724], [-6.157, -1.774, 4.725], [-1.535, 6.215, 4.729], [-3.076, -1.78, 4.725], [-4.61, 0.893, 4.723], [-6.149, 3.552, 4.729], [-6.155, -3.552, 5.341], [-1.542, 4.441, 5.356], [-4.616, -0.885, 5.331], [-6.147, 1.775, 5.347], [-1.537, -0.891, 5.343], [-3.074, 1.781, 5.352], [-4.605, 4.433, 5.348], [-4.617, -0.887, 7.203], [-6.154, -3.554, 7.226], [-1.538, -0.885, 7.232], [-6.146, 1.771, 7.24], [-4.603, 4.425, 7.246], [-3.07, 1.786, 7.255], [-1.545, 4.443, 7.264], [-4.607, -2.66, 7.817], [-3.088, -0.002, 7.836], [-6.141, -0.009, 7.869], [-7.681, 2.659, 7.857], [-3.088, 5.344, 7.885], [-4.619, 2.646, 7.895], [-1.522, 2.666, 7.888], [-4.594, -2.653, 9.668], [-3.112, 0.009, 9.706], [-6.14, -0.033, 9.759], [-7.67, 2.658, 9.75], [-3.112, 5.377, 9.823], [-1.505, 2.671, 9.821], [-4.631, 2.626, 9.841], [-6.066, -3.569, 10.368], [-1.56, -0.776, 10.361], [-4.666, 4.417, 10.385], [-3.041, 1.757, 10.408], [-1.559, 4.498, 10.417], [-4.604, -0.925, 10.476], [-6.202, 1.698, 10.467], [-4.713, -3.171, 12.48], [-2.528, 0.336, 12.525], [-6.641, 0.561, 12.882], [-1.288, 2.968, 12.678], [-3.328, 5.508, 12.639], [-4.547, 2.494, 12.771], [-4.475, -0.941, 14.17], [-0.165, 0.342, 14.258], [-1.619, 4.959, 15.561], [-5.588, 1.502, 15.38], [-2.75, 1.731, 16.035], [-2.183, -1.092, 16.001], [-4.959, 4.288, 15.955], [-6.11, -2.747, 16.157], [-7.493, 2.548, 17.557], [-4.833, -0.445, 17.552], [-4.696, -3.227, 18.861], [-1.236, 3.079, 18.931], [-2.569, 0.538, 19.022], [-3.513, 5.705, 18.846], [-4.585, 2.484, 19.87], [-6.754, 0.574, 19.692], [-4.561, -1.168, 21.017], [-0.438, 0.349, 20.948]]}}], "notes_on_the_results": {"notes": ["the search could add or remove atoms at the chemical potentials given, as if from a reservoir, and the interface energy includes what that gained; had the two crystals been their only source, with pure elements left over, the same cells would give 1.32 J/m², or less if those elements reacted in turn", "the learned potential has this contact's own cell up to 4% from r²SCAN's, so its choice of cells, and the strain energy that the interface energy rests on, are less sure"]}, "run_times": ["structure search with the learned potential PET-MAD (159 atoms): 630 s on 16 vCPUs (AMD EPYC).", "r²SCAN relaxation in our DFT code (159 atoms): 284 s on 16 vCPUs (AMD EPYC).", "r²SCAN single point in our DFT code (159 atoms): 620 s on 16 vCPUs (AMD EPYC)."]}